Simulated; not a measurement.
{"formula": "La5O2NS4", "space_group": "C2/m", "property": "point defect", "of": {"defect": "C on O's site", "site": ["O", "4i", 0.4966, 0, 0.0857]}, "method": {"name": "HSE06 supercell at one k-point, with the atoms held where r²SCAN left them after a search in PBEsol, and corrected for its size", "program": "VASP 6.6.1, with our DFT code for the band gap and the permittivities, and pydefect 0.10.1 for the correction", "known_error": "Only two deep acceptors' levels were checked, which were 0.06 and 0.13 eV deeper than measured."}, "notes": ["Only the nearest neighbours are listed, so longer bonds may be left out.", "The remaining notes are on the crystal's structure and ground state.", "The gap in r²SCAN is typically 20 to 30% too narrow, by our tests."], "caution": "Some of these results are doubtful; see the notes after them.", "values": {"host_band_gap_eV": 2.27, "stable_charges": [3, 2, 0, -1, -2], "transition_levels": [{"charges": "+3/+2", "above_valence_band_eV": 0.47, "below_conduction_band_eV": 1.81}, {"charges": "+2/0", "above_valence_band_eV": 1.16, "below_conduction_band_eV": 1.11}, {"charges": "0/-1", "above_valence_band_eV": 1.27, "below_conduction_band_eV": 1.01}, {"charges": "-1/-2", "above_valence_band_eV": 1.62, "below_conduction_band_eV": 0.65}]}, "structure": {"cell": {"a": 15.784, "b": 4.097, "c": 16.79, "beta": 101.04}, "sites": [["La", "4i", 0.0165, 0, 0.1673], ["La", "4i", 0.0778, 0, 0.5933], ["La", "4i", 0.2667, 0, 0.2064], ["La", "4i", 0.3592, 0, 0.5859], ["La", "4i", 0.3756, 0, 0.9755], ["O", "4i", 0.1379, 0, 0.0964], ["O", "4i", 0.4966, 0, 0.0857], ["N", "4i", 0.0728, 0, 0.4504], ["S", "4i", 0.1785, 0, 0.9005], ["S", "4i", 0.2869, 0, 0.4058], ["S", "4i", 0.3424, 0, 0.7567], ["S", "4i", 0.453, 0, 0.2836]], "relaxed_in": "r²SCAN", "starting_structure": "a calculated one from the Materials Project"}, "ground_state": {"method": "r²SCAN", "program": "our DFT code", "energy_above_hull_meV_per_atom": 3, "magnetic_order": "none"}, "notes_on_the_results": {"notes": ["Charges from +4 to −2 were calculated, in a supercell of 72 atoms whose images lie 10.0 Å apart. There, at one mean-value k-point, away from Γ, VASP relaxed 23 defect structures with PBEsol, and then, with r²SCAN, the best at each charge that the defect held. A relaxation stops, often at its first step in the second functional, once it is predicted to gain under 4 meV more in the first or 8 meV in the second, and that gain is counted. One that runs out of steps may have up to 50 meV left. The size correction (after Kumagai and Oba) uses a static permittivity of 19 to 21 by axis. Of two sites it is on the one that is lowest at a charge of −2, by 0.13 eV in PBEsol. Its other charges were started only there, and on another site its levels may differ.", "VASP then ran HSE06 on eight of the defect's structures and on the perfect cell, with the atoms held. Those are the states that were stable in r²SCAN or might become so, and the hybrid hasn't tested any other charge. The valence-band top is the perfect cell's highest level, moved by r²SCAN's step from its k-point to the true top, and the gap of 2.3 eV is HSE06's by our DFT code.", "As the Fermi level rises through the gap, the defect's charge goes from +3 to +2, then 0, then −1, then −2. (+3/+2) lies 0.47 eV above the valence-band top and 1.81 eV below the conduction-band bottom. (+2/0) lies 1.16 eV above the valence-band top and 1.11 eV below the conduction-band bottom. It takes more than one electron at once (negative U), and there the charge +1 lies 0.15 eV higher. (0/−1) lies 1.27 eV above the valence-band top and 1.01 eV below the conduction-band bottom. (−1/−2) lies 1.62 eV above the valence-band top and 0.65 eV below the conduction-band bottom.", "Counting from the valence-band top, the study from r²SCAN's energies, in the same gap, has (+3/+2) at 0.48 eV; (+2/0) at 1.04 eV; (0/−1) at 1.07 eV; (−1/−2) at 1.58 eV.", "At a charge of −2, it has 4 La at 2.37 to 2.41 Å and 1 O at 3.05 Å, where O had 4 La at 2.39 to 2.45 Å and 1 O at 2.90 Å. At a charge of −1, with one unpaired electron and 62% of the atoms' spin on one C, it has 4 La at 2.38 to 2.48 Å and 1 O at 3.02 Å, where O had 4 La at 2.39 to 2.45 Å and 1 O at 2.90 Å. At a charge of 0, it has 1 S at 1.82 Å and 3 La at 2.52 Å, where O had 4 La at 2.39 to 2.45 Å and 1 O at 2.90 Å, and lies 0.6 Å off the site, and one S atom has moved 0.9 Å towards the defect's site. At a charge of +2, it has 2 S at 1.85 Å and 2 La at 2.46 Å, where O had 4 La at 2.39 to 2.45 Å and 1 O at 2.90 Å, and lies 1.6 Å off the site. At a charge of +3, with one unpaired electron and 54% of the atoms' spin on one C, it has 2 S at 1.79 Å and 2 La at 2.53 Å, where O had 4 La at 2.39 to 2.45 Å and 1 O at 2.90 Å, and lies 1.9 Å off the site.", "Much of the conduction-band bottom lies on La, whose 4f levels r²SCAN misplaces, so the defect's levels are less sure than usual."]}, "run_times": {"this_property": ["Our DFT code, r²SCAN single point (24 atoms, 24 k-points): 19 s on 4 vCPUs (Intel Xeon).", "Our DFT code, HSE06 single point with band energies (24 atoms, 24 k-points, bands at 3 k-points): 4.4 min on 32 vCPUs (Intel Xeon).", "Our DFT code, r²SCAN single point with band energies (24 atoms, 40 k-points, bands at 4 k-points): 13 s on 16 vCPUs (Intel Xeon).", "Our DFT code, r²SCAN DFPT Γ-point phonons, permittivity and Born charges with their ground state (24 atoms, 40 k-points, 160-point k-mesh for the field's response in a reduced basis): 66 min on 16 vCPUs (AMD EPYC).", "pydefect, finite-size charge corrections, 38 runs: 1 to 10 s each on 4 vCPUs, summing to 83 s.", "Its runs, timed or not, include those on the perfect crystal, and the semilocal search for the defect's structures."]}}